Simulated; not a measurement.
{"material": "Cu(001) on LiCl(001) (rock salt structure)", "family": "metal films on oxides and halides", "design": {"metal": "Cu(001)", "substrate": "LiCl(001)"}, "interface": "Cu(001) on LiCl(001) (rock salt structure)", "metal_structure": "fcc", "model": "A clean film on a clean face, at 0 K. It is strained to a common cell with at least six of its atoms to a layer, and never to a smaller one or a multiple of that, even where the two lattices match, so it usually meets the face at many different sites. The work of adhesion is the work to part them, or twice the metal's surface energy if that is less. The contact angle follows from it by the Young–Dupré equation.", "method": "r²SCAN+rVV10 with PAW at 450 eV, in the DFT code. The learned potential PET-MAD searched for the face's reconstruction and the film's placing, and DFT relaxed the lowest that it found, with the ceramic's lower half held and the film's outer layers rigid. There is no dipole correction. Each material's crystal and surface energy, and an insulator's band edges, were calculated once beforehand, and aren't among this design's timed runs.", "check_against_measurements": {"summary": "The work of adhesion was compared with published wetting, mostly read at second hand (Harding 1970, Ogino 1973, Li 1992, Gladkikh 2015, and others). Nearly all is of liquid drops, whose works were divided by 0.78, the median ratio of the liquids' measured tensions to the calculated surface energies. On 46 pairs, changes were 0.73 J/m² off, against 0.84 for predicting none, but changes of substrate alone were no better than predicting none, and Fe, Co and Ni on silica came out about 1 J/m² too low. So the least change is supported only for a change of metal. A single contact angle, fitted to all pairs, does better, at 0.60. Pairs that reacted in the laboratory were left out, though some are allowed here, such as Ti on MgO. The angle was not scored, and the height and the barrier are unchecked. Three pairs that were found later, on Y₂O₃ and BaTiO₃, were missed by 0.4 to 0.6 J/m², and leave those figures nearly as they are. Only 16 of the listed crystals were compared, so the rest are unchecked, as are films of Sb, Bi and compounds.", "properties": {"work of adhesion": {"bar": "missed, with an error in a change of 0.73 J/m² where at most 0.45 was allowed, and 73% of signs right where 80% were needed", "least_change_taken_as_resolved": "0.8 J/m²"}}, "failed": {"a work of adhesion's change between two substrates": "an error in a change of 0.68 J/m², against a bar of 0.45 and 0.60 for predicting no change"}}, "work_of_adhesion_J_per_m2": 0.42, "work_to_part_J_per_m2": 0.42, "work_to_part_before_sides_relax_J_per_m2": 0.45, "work_to_part_by_PET_MAD_J_per_m2": 0.23, "given_back_as_sides_relax_J_per_m2": {"film": 0.01, "ceramic": 0.02}, "contact_angle_degrees": 142, "metal_surface_energy_J_per_m2": 2.02, "ceramic_surface_energy_mean_of_both_faces_J_per_m2": 0.29, "first_layer_above_highest_ceramic_atom_angstrom": 2.79, "first_layer_to_nearest_ceramic_atom": {"Cu–Cl": {"least_angstrom": 2.77, "mean_angstrom": 3.17, "film_atoms": 10, "film_atoms_near_the_least": 4, "near_means_within_angstrom": 0.35}, "Cu–Li": {"least_angstrom": 3.02, "mean_angstrom": 3.22, "film_atoms": 10, "film_atoms_near_the_least": 9, "near_means_within_angstrom": 0.35}}, "in_the_top_angstrom_of_a_cell_of_the_bare_face": "1 Cl and 1 Li", "area_angstrom2": 64.5, "film_principal_strains": [0.0087, 0.0087], "angle_as_laid_between_film_shortest_in_plane_bond_and_face_shortest_repeat_degrees": 8.1, "k_mesh": [3, 3, 1], "electron_barrier_with_HSE06_edges_eV": 3.7, "ceramic_HSE06_gap_on_its_mesh_eV": 7.91, "barrier_range_over_the_middle_atoms_eV": 0.14, "barrier_definition": "The bulk's HSE06 conduction edge, lined up on the electrostatic potential at the slab's middle atoms, less the slab's r²SCAN+rVV10 Fermi level. The range is the span of those atoms' line-ups. That span is between single sites of a thin, relaxed slab, and isn't the mean's error. In 173 test designs the innermost atoms alone moved the mean by at most about 0.25 eV.", "bulk_HSE06_and_r2SCAN_edges_seconds_on_16_CPUs": 10, "crystals": ["LiCl is indexed in Fm-3m, with a = 5.080 Å, as DFT relaxed it. It started from the Crystallography Open Database's entry 1010326, which PET-MAD relaxed first."], "structure_relaxed_by_PET_MAD": {"cell_angstrom": [[3.592, 7.184, 0.0], [-7.184, 3.592, 0.0], [0.0, 0.0, 26.876]], "elements": ["Cl", "Cl", "Cl", "Cl", "Cl", "Li", "Li", "Li", "Li", "Li", "Cl", "Cl", "Cl", "Cl", "Cl", "Li", "Li", "Li", "Li", "Li", "Cl", "Cl", "Cl", "Cl", "Cl", "Li", "Li", "Li", "Li", "Li", "Cl", "Cl", "Cl", "Cl", "Cl", "Li", "Li", "Li", "Li", "Li", "Cu", "Cu", "Cu", "Cu", "Cu", "Cu", "Cu", "Cu", "Cu", "Cu", "Cu", "Cu", "Cu", "Cu", "Cu", "Cu", "Cu", "Cu", "Cu", "Cu", "Cu", "Cu", "Cu", "Cu", "Cu", "Cu", "Cu", "Cu", "Cu", "Cu", "Cu", "Cu", "Cu", "Cu", "Cu", "Cu", "Cu", "Cu", "Cu", "Cu"], "positions_angstrom": [[-1.797, 5.385, 5.5], [-1.797, 8.977, 5.5], [-5.389, 5.385, 5.5], [1.795, 5.385, 5.5], [-1.797, 1.793, 5.5], [-3.594, 3.589, 5.667], [-3.594, 7.181, 5.667], [3.59, 7.181, 5.667], [-0.002, 3.589, 5.667], [-0.002, 7.181, 5.667], [-3.592, 3.592, 8.105], [-3.592, 7.184, 8.105], [0.0, 0.0, 8.105], [-0.0, 3.592, 8.105], [-0.0, 7.184, 8.105], [-1.796, 5.388, 8.105], [-1.796, 8.98, 8.105], [-5.388, 5.388, 8.105], [1.796, 5.388, 8.105], [-1.796, 1.796, 8.105], [-1.808, 5.402, 10.725], [-1.795, 8.986, 10.732], [-5.37, 5.382, 10.726], [1.808, 5.408, 10.729], [-1.804, 1.784, 10.724], [-3.593, 3.592, 10.591], [-3.592, 7.203, 10.592], [0.01, 0.009, 10.589], [-0.0, 3.597, 10.629], [-0.011, 7.194, 10.594], [-3.602, 3.579, 13.376], [-3.569, 7.214, 13.38], [3.627, 7.18, 13.388], [-0.003, 3.592, 13.207], [-0.014, 7.216, 13.378], [-1.778, 5.385, 13.18], [-1.792, 8.991, 13.234], [-5.394, 5.398, 13.189], [1.796, 5.379, 13.185], [-1.789, 1.816, 13.186], [2.554, 12.335, 16.144], [2.231, 9.828, 16.125], [1.848, 7.328, 16.105], [5.062, 12.013, 16.157], [0.056, 12.714, 16.101], [-0.281, 10.206, 15.931], [-0.659, 7.656, 15.951], [4.74, 9.504, 16.136], [-2.833, 10.584, 15.946], [0.383, 15.218, 15.97], [3.995, 13.462, 17.82], [3.642, 10.916, 17.849], [3.294, 8.382, 17.812], [2.97, 5.886, 17.786], [1.497, 13.831, 17.785], [1.102, 11.266, 17.81], [0.734, 8.775, 17.774], [-1.001, 14.156, 17.821], [-1.392, 11.595, 17.773], [-1.738, 9.124, 17.697], [2.567, 12.358, 19.596], [2.208, 9.844, 19.596], [1.849, 7.329, 19.596], [5.082, 11.999, 19.596], [0.053, 12.717, 19.596], [-0.306, 10.203, 19.596], [-0.666, 7.688, 19.596], [4.722, 9.484, 19.596], [-2.821, 10.562, 19.596], [0.412, 15.232, 19.596], [4.004, 13.436, 21.376], [3.645, 10.921, 21.376], [3.286, 8.407, 21.376], [2.926, 5.892, 21.376], [1.49, 13.795, 21.376], [1.13, 11.28, 21.376], [0.771, 8.766, 21.376], [-1.025, 14.154, 21.376], [-1.384, 11.64, 21.376], [-1.743, 9.125, 21.376]]}, "structure_relaxed_by_DFT": {"cell_angstrom": [[3.592, 7.184, 0.0], [-7.184, 3.592, 0.0], [0.0, 0.0, 26.876]], "elements": ["Cl", "Cl", "Cl", "Cl", "Cl", "Li", "Li", "Li", "Li", "Li", "Cl", "Cl", "Cl", "Cl", "Cl", "Li", "Li", "Li", "Li", "Li", "Cl", "Cl", "Cl", "Cl", "Cl", "Li", "Li", "Li", "Li", "Li", "Cl", "Cl", "Cl", "Cl", "Cl", "Li", "Li", "Li", "Li", "Li", "Cu", "Cu", "Cu", "Cu", "Cu", "Cu", "Cu", "Cu", "Cu", "Cu", "Cu", "Cu", "Cu", "Cu", "Cu", "Cu", "Cu", "Cu", "Cu", "Cu", "Cu", "Cu", "Cu", "Cu", "Cu", "Cu", "Cu", "Cu", "Cu", "Cu", "Cu", "Cu", "Cu", "Cu", "Cu", "Cu", "Cu", "Cu", "Cu", "Cu"], "positions_angstrom": [[-1.797, 5.385, 5.5], [-1.797, 8.977, 5.5], [-5.389, 5.385, 5.5], [1.795, 5.385, 5.5], [-1.797, 1.793, 5.5], [-3.594, 3.589, 5.667], [-3.594, 7.181, 5.667], [3.59, 7.181, 5.667], [-0.002, 3.589, 5.667], [-0.002, 7.181, 5.667], [-3.592, 3.592, 8.105], [-3.592, 7.184, 8.105], [0.0, 0.0, 8.105], [0.0, 3.592, 8.105], [0.0, 7.184, 8.105], [-1.796, 5.388, 8.105], [-1.796, 8.98, 8.105], [-5.388, 5.388, 8.105], [1.796, 5.388, 8.105], [-1.796, 1.796, 8.105], [-1.805, 5.385, 10.66], [-1.796, 8.982, 10.654], [-5.381, 5.383, 10.66], [1.795, 5.394, 10.659], [-1.8, 1.79, 10.66], [-3.595, 3.583, 10.656], [-3.59, 7.188, 10.675], [0.005, -0.002, 10.666], [-0.001, 3.589, 10.687], [-0.008, 7.186, 10.671], [-3.602, 3.575, 13.256], [-3.586, 7.194, 13.215], [3.604, 7.181, 13.239], [-0.005, 3.588, 13.185], [-0.015, 7.196, 13.223], [-1.799, 5.388, 13.168], [-1.8, 8.978, 13.194], [-5.387, 5.394, 13.171], [1.788, 5.387, 13.164], [-1.796, 1.791, 13.172], [2.566, 12.347, 16.105], [2.222, 9.837, 16.088], [1.846, 7.327, 16.055], [5.075, 12.002, 16.116], [0.057, 12.722, 16.053], [-0.293, 10.204, 15.954], [-0.668, 7.674, 15.984], [4.732, 9.494, 16.098], [-2.824, 10.573, 15.975], [0.402, 15.235, 16.0], [4.005, 13.453, 17.781], [3.643, 10.918, 17.806], [3.288, 8.39, 17.77], [2.949, 5.894, 17.759], [1.493, 13.813, 17.758], [1.111, 11.276, 17.767], [0.753, 8.771, 17.746], [-1.008, 14.15, 17.782], [-1.384, 11.617, 17.746], [-1.737, 9.13, 17.708], [2.569, 12.358, 19.548], [2.21, 9.843, 19.548], [1.85, 7.329, 19.548], [5.083, 11.998, 19.548], [0.054, 12.717, 19.548], [-0.305, 10.202, 19.548], [-0.664, 7.688, 19.548], [4.724, 9.484, 19.548], [-2.819, 10.562, 19.548], [0.414, 15.231, 19.548], [4.006, 13.435, 21.329], [3.646, 10.921, 21.329], [3.287, 8.406, 21.329], [2.928, 5.892, 21.329], [1.491, 13.794, 21.329], [1.132, 11.28, 21.329], [0.773, 8.766, 21.329], [-1.023, 14.154, 21.329], [-1.382, 11.639, 21.329], [-1.741, 9.125, 21.329]]}, "run_times": ["search of a film's placings with PET-MAD (80 atoms): 45 s on 16 vCPUs (AMD EPYC).", "r²SCAN+rVV10 relaxation of a slab, 5 runs (40 to 80 atoms): 25 to 159 s each on 16 vCPUs (AMD EPYC).", "r²SCAN+rVV10 levels of a slab (80 atoms): 47 s on 16 vCPUs (AMD EPYC)."]}